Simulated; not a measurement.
{"formula": "Cs3Na2ScF9", "space_group": "P-3m1", "property": "relaxed structure and formation energy", "method": {"name": "r²SCAN", "program": "dft", "known_error": "On oxides and halides in our tests, it missed measured formation enthalpies by 0.07 eV per atom and volumes by 1% on average. Its competing phases and elements may have used any of our builds. Put on one zero, their energies agreed within 0.13 meV per atom in nine of ten, but about one magnetic run in fifty ended in another state."}, "notes": ["A learned potential took the relaxation's first steps, and DFT finished it. No distortion of lower symmetry was looked for, except any that an order of spins or orbitals brings, so the crystal may be unstable against one.", "The hull is built from a list of measured and predicted phases of these elements, in the same method. Most of those were relaxed by a learned potential and then loosely by DFT, which in a few left the potential's cell as it was.", "In our tests the cohesive energies of 22 transition metals missed by 0.4 eV per atom on average, and a compound carries its elements' errors in proportion.", "The states at the Fermi level are averaged over about 0.1 eV.", "A label such as Cs1 counts that element's sites, in the structure's order.", "The formation energy is relative to bcc Cs, bcc Na, hcp Sc (ferromagnetic in r²SCAN, unlike the real metal; the moments lower that metal by about 40 meV per Sc atom) and F₂ molecules.", "Our list of phases has no other structure of this formula, so none was compared.", "r²SCAN can give a metal moments that are too large, or that the real one lacks, and can choose the wrong order."], "caution": "Some of these results are doubtful; see the notes after them.", "structure": {"cell": {"a": 6.205, "c": 7.838}, "sites": [["Cs", "1a", 0, 0, 0], ["Cs", "2d", "1/3", "2/3", 0.3245], ["Na", "2d", "1/3", "2/3", 0.8099], ["Sc", "1b", 0, 0, 0.5], ["F", "3e", 0.5, 0, 0], ["F", "6i", 0.1542, 0.8458, 0.6489]], "relaxed_in": "r²SCAN", "before_relaxation": {"source": "a calculated one from the Alexandria database", "space_group": "P-3m1", "cell": {"a": 6.328, "c": 7.941}, "sites": [["Cs", "1a", 0, 0, 0], ["Cs", "2d", "1/3", "2/3", 0.3213], ["Na", "2d", "1/3", "2/3", 0.8125], ["Sc", "1b", 0, 0, 0.5], ["F", "3e", 0.5, 0, 0], ["F", "6i", 0.1527, 0.8473, 0.6486]]}}, "values": {"formation_energy_eV_per_atom": -3.16, "energy_above_hull_meV_per_atom": 34, "cohesive_energy_eV_per_atom": 4.24, "band_gap_eV": 0.0, "states_at_fermi_level_per_eV_per_atom": 0.35, "unenhanced_sommerfeld_coefficient_mJ_per_K2_per_mol_of_atoms": 0.83, "density_g_per_cm3": 4.2, "volume_Å3_per_atom": 17.42, "magnetic_order": "ferromagnetic", "kind_of_order_is_decided_in_this_method": false, "net_moment_μB_per_formula_unit": 1.0, "dimensions_of_bonding": 3, "is_polar": false, "nearest_neighbours_Å": {"Sc–F": 2.03, "Na–F": 2.3, "Cs–F": 3.1}, "neighbours": {"Cs1": "12 F (6 at 3.10 and 6 at 3.21 Å) [CsF₁₂ cuboctahedron]", "Cs2": "12 F (9 at 3.11 and 3 at 3.19 Å) [CsF₁₂ cuboctahedron]", "Na": "6 F (3 at 2.30 and 3 at 2.33 Å) [NaF₆ octahedron, angles 83 to 93°]", "Sc": "6 F at 2.03 Å [ScF₆ octahedron]", "F1": "2 Na at 2.33 Å (180° apart) and 4 Cs (2 at 3.10 and 2 at 3.11 Å)", "F2": "1 Sc at 2.03 Å, 1 Na at 2.30 Å and 4 Cs (2 at 3.11, 1 at 3.19 and 1 at 3.21 Å)"}, "shortest_distances_of_other_pairs_Å": {"Cs–Na": 3.73, "Cs–Sc": 3.84}, "lowest_mixture_of_other_formulas": [{"formula": "Cs2NaScF6", "space_group": "Fm-3m", "share_of_atoms": 0.667, "formation_energy_eV_per_atom": -3.586, "structure_is_from": "the Materials Project"}, {"formula": "CsF2", "space_group": "I4/mmm", "share_of_atoms": 0.2, "formation_energy_eV_per_atom": -2.049, "structure_is_from": "Alexandria"}, {"formula": "NaF", "space_group": "Fm-3m", "share_of_atoms": 0.133, "formation_energy_eV_per_atom": -2.951, "structure_is_from": "the Materials Project"}], "energy_above_that_mixture_meV_per_atom": 34}, "notes_on_the_results": {"notes": ["Through its 6 F, Na shares corners with 3 Na (Na–F–Na 180°) and 3 Sc. Through its 6 F, Sc shares corners with 6 Na. That count leaves out Cs.", "The magnetic order is undecided, since the lowest states are too close to rank with confidence.", "Its Fermi level lies about 0.1 eV below a gap of about 7.4 eV, with 1 hole between them for every 15 atoms. The crystal's carriers and moments are those of holes in its anions' p bands. A functional without exact exchange spreads such holes too far, and so can a hybrid on the same symmetric structure. A real crystal would probably trap them, on single anions or in bonds between two, and not be a magnetic metal."]}, "run_times": {"relaxation_and_ground_state": ["The learned potential PET-MAD, first guess at the structure, which DFT may not use (15 atoms): 14 s on 4 vCPUs (AMD EPYC).", "r²SCAN single point, 4 runs (15 atoms): from 5 s (36 k-points, spin-polarised) to 24 s (100 k-points, spin-polarised, light settings) on 4 vCPUs, summing to 48 s.", "r²SCAN single point, 8 runs (spin-polarised): from 10 s (15 atoms, 486 k-points) to 65 s (30 atoms, 243 k-points) on 16 vCPUs, summing to 3.4 min.", "r²SCAN relaxation, 2 runs (15 atoms, 144 k-points, spin-polarised, 6 steps): 24 to 30 s each on 16 vCPUs (Intel Xeon).", "r²SCAN single point (30 atoms, 72 k-points, spin-polarised, light settings): 69 s on 16 vCPUs (Intel Xeon).", "r²SCAN single point with band energies, 2 runs (15 atoms, 486 k-points, spin-polarised): 33 s (bands at 117 k-points) and 41 s (bands at 19 k-points) on 16 vCPUs (Intel Xeon).", "Together these used 1.9 vCPU-hours."]}}